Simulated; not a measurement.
{"fragment": "Ru(CO)4", "formula": "RuC4O4", "covered_by": "O*, 6 in the cell, or 5.9 a nm²", "face": "Ru(0001)", "about": "Part of a network of reactions for the thermal atomic layer deposition of Ru on itself. The slab was cut from the crystal at rev-vdW-DF2's lattice (a = 2.711, c = 4.276 Å), and is 6.4 Å thick, with its lowest 50% of atoms held. In rev-vdW-DF2's tests of this slab with Cl, CO and an adatom, a finer k-mesh than the energies' moved an energy of adsorption by up to 0.01 eV (0.5%), a wider cell (where the site was the same) by 0.01 eV (0.6%), and more held layers by 0.07 eV (3.3%), where the percentages are of those energies' mean size.", "method": "Plane-wave PAW DFT in our DFT code. rev-vdW-DF2 made the structures and vibrations, from starts that learned potentials proposed, and r²SCAN+rVV10, optB88-vdW and RPBE are single points on those structures. optB88-vdW is close kin to rev-vdW-DF2, so their agreement shows little. RPBE has no dispersion, so it binds large fragments too weakly, to the slab and to each other. A star marks what is adsorbed. Energies are electronic, with no zero-point energy unless they say so. PET-MAD ran with D3 dispersion. The slab is Ru64, with its lowest 32 atoms held, in a cell of 1.02 nm² by 25 Å, with a dipole correction. Its k-mesh is 2×2 shifted for structures and 3×3 shifted for energies, which are extrapolated from a Gaussian smearing of 0.2 eV. Each energy had a search for lower electronic states. rev-vdW-DF2's also tested for a magnet, and the other methods have spin only where it found one. In a bond or a structure the slab's atoms are marked (s) and the layer's (l), and z is from the slab's highest atom under the layer alone. Atoms count as bonded within 1.22 times the sum of their covalent radii plus 0.1 Å, and hollows of different stacking aren't told apart. Wavenumbers are with the slab held still, so by the reduced mass the stretch of a bond to one of its atoms is too low, by up to about half where that atom is much the lighter. The layer is held still too, so the stretch of a heavy atom's bond to one of its light atoms can be several times too low. The layer's copies are spectators, and whatever the equation names is added to them. Every structure has that same count, which stay whole on the slab but are arranged anew, and its energy is taken against the layer alone, as its own search arranged it, which needn't be the lowest way. What is added can squeeze the spectators into the rest of a small cell, which can cost more than on a wide face at this coverage. Only a metal atom that is added, bare or in a complex, may bond to spectators, and not if one of its ligands is their like. Any other bond to one counts as another species, and so as another step. Whether such a layer would form, or last at a process's temperature, isn't tested here.", "the_layer_alone_in_rev-vdW-DF2": {"copies_by_their_bonds": {"O to 3 Ru": 6}}, "known_errors": ["Against 9 binding energies of H, O and small molecules on Ru, Rh and Ir, derived from measurements, the mean absolute error was 0.33 eV (29% of the mean size) in rev-vdW-DF2, 0.49 (43%) in r²SCAN+rVV10, 0.33 (29%) in optB88-vdW and 0.29 (25%) in RPBE. In rev-vdW-DF2, all of them were too strong. RPBE's error is mostly that of NH₃ and two alkanes, which it binds too weakly or not at all. In rev-vdW-DF2, 7 differences between them of over 0.2 eV (0.61 on average) were 25% off, and 100% had the right sign. So rev-vdW-DF2 missed our pass mark (0.2 eV and 25%, with differences under 50% off and 85% right in sign). Trends between faces are barely tested. No measured case had a halogen, a precursor or a large ligand, or was on Mo or a compound.", "In all 26 whole reactions that were checked against tabulated enthalpies (of metal halides, carbonyls and RuO₄), all four methods put the way from the gaseous precursor to the film too far uphill, by a mean 1.6 to 1.9 eV a molecule (47% to 57% of the mean size). Their spread doesn't show this error, and how it's shared among the steps is unknown.", "That check is of clean faces. Among spectators only two values were checked, water's binding among O on Ru and CO's barrier to burning among O on Rh (with 0.44 of a layer, against the measured 0.5), and the mean absolute error was 0.18 eV (20% of the mean size) in rev-vdW-DF2, 0.33 (37%) in r²SCAN+rVV10, 0.18 (21%) in optB88-vdW and 0.27 (30%) in RPBE. These are too few for a pass.", "A lower arrangement may exist. A fragment that is no step's reactant has seldom had such a start.", "Of 161 random states and tops on covered faces, a search twice as long from another seed found one lower by over 0.1 eV for 29 (18%), by 1.12 eV at most, and only a higher one for 25. It found one for 1 of the 2 that had none.", "In 14 random cases with no spin in the narrower cells, VASP's r²SCAN+rVV10 gave the saddles' heights over their two ends within 0.008 eV of this program's on average (1.0% of their mean size), and 0.04 eV at worst."], "search": "The learned potential PET-MAD relaxed 56 starts, and then 32 changes to the lowest. The starts brought the free molecule down onto the layer or into a hole in it, or took its poses from the clean face, so a lower form may lie behind a barrier. Some were set aside, as it broke up (2 starts). Another learned potential relaxed the lowest again. DFT relaxed 5 of the proposed structures.", "reaction": "Ru(CO)4(g) → Ru(CO)4*", "its_energy_eV": {"covered": {"rev-vdW-DF2": -3.05, "r²SCAN+rVV10": -3.55, "optB88-vdW": -2.95, "RPBE": -1.25, "range": "2.30 eV, 85% of their mean size (0.60 eV without RPBE)", "signs": "agree"}, "clean": {"rev-vdW-DF2": -4.19, "r²SCAN+rVV10": -4.85, "optB88-vdW": -3.91, "RPBE": -2.11}}, "rise_from_the_clean_face_eV": {"rev-vdW-DF2": 1.13, "r²SCAN+rVV10": 1.3, "optB88-vdW": 0.95, "RPBE": 0.86, "range": "0.44 eV, 42% of their mean size (0.35 eV without RPBE)", "signs": "agree"}, "entrance": "PET-MAD pressed the molecule through the layer onto the slab and lifted it off in several ways, and DFT relaxed only the highest point of the lowest one or two, with the height of its centre held and springs that keep its bonds from stretching far, which can raise it. A point whose layer then moved by over 0.8 Å is passed over, so the easiest way in may be lower. It lay 2.3 Å from the slab, and at -0.54 eV against the free molecule in rev-vdW-DF2. So no clear barrier over the gas was seen, but the potential may hide one further in.", "in_rev-vdW-DF2": {"bonded": "Ru to 3 Ru; C to 1 Ru (×2); O to 1 Ru", "bonded_on_the_clean_face": "Ru to 3 Ru; C to 2 Ru (×2); O to 1 Ru (×2); C to 3 Ru", "bonds_to_the_slab_Å": {"Ru1–Ru(s)": [2.58, 2.71, 3.06], "C2–Ru(s)": [2.09], "O3–Ru(s)": [2.38], "C8–Ru(s)": [2.18]}, "own_bonds_Å": {"Ru1–C2": 2.02, "C2–O3": 1.21, "Ru1–C4": 1.9, "C4–O5": 1.15, "Ru1–C6": 1.9, "C6–O7": 1.15, "Ru1–C8": 2.06, "C8–O9": 1.17}, "bader_charge_e": -0.3, "bader_charges_e": {"Ru1": 0.62, "C2": 0.65, "O3": -1.09, "C4": 0.97, "O5": -1.07, "C6": 0.98, "O7": -1.07, "C8": 0.79, "O9": -1.07}, "work_function_eV": {"the_layer_alone": 5.8, "with_it": 5.84}, "wavenumbers_cm-1": "29 50 54 62 82 85 104 123 161 177 203 309 354 367 375 401 408 439 460 466 481 535 557 1622 1841 2005 2050", "to_the_nearest_spectators_Å": ["O9–O(l) 2.84", "C4–O(l) 3.17", "O3–O(l) 3.25"], "structure_Å": "Ru1 0.00 0.00 2.16; C2 -1.02 1.70 1.78; O3 -1.60 2.69 2.15; C4 1.26 0.69 3.40; O5 2.03 1.12 4.13; C6 -1.19 -0.56 3.53; O7 -1.92 -0.91 4.35; C8 0.84 -1.88 2.10; O9 1.15 -2.78 2.78; Ru(s) 2.01 0.87 0.02; Ru(s) -0.63 0.98 -0.14; Ru(s) 0.76 -1.40 -0.03; Ru(s) -1.95 3.26 -0.13; O(l) 3.43 -3.11 1.12; O(l) 3.35 1.68 1.23; O(l) -4.55 1.80 1.14"}, "doubts": ["Some of these results are doubtful; see the notes after them."], "notes_on_the_results": {"doubts": ["Ru(CO)4* on the clean face has a ligand that touches its Ru only by another atom than the usual C, which is 2.64 Å away.", "In rev-vdW-DF2 1 of 5 starts of Ru(CO)4* on the clean face didn't stay as they were. The lowest of those became Ru(CO)3* + CO*, 0.22 eV above the given state, which may be short-lived.", "On PET-MAD 18 of 112 starts of Ru(CO)4* on the clean face broke up, so it may split as it lands. Its state is only the lowest that stayed whole."]}, "run_times": ["a search for a fragment's layers with the learned potential PET-MAD (82 atoms): 707 s on 16 vCPUs (AMD EPYC).", "anneals by molecular dynamics, and relaxations with a learned potential, and not DFT (70 atoms): 83 s on one shared H100.", "relaxations with a learned potential, and not DFT, 2 runs (70 to 79 atoms): 1 to 2 s each on one shared H100.", "rev-vdW-DF2 relaxation of a slab in our DFT code, 9 runs (70 to 79 atoms): 28 to 559 s each on 16 vCPUs (AMD EPYC, Intel Xeon).", "rev-vdW-DF2 single point on a slab in our DFT code, with a search for lower electronic states, 5 runs (70 to 79 atoms): 23 to 322 s each on 16 vCPUs (AMD EPYC, Intel Xeon).", "a search for a fragment's poses with the learned potential PET-MAD (73 atoms): 1,491 s on 16 vCPUs (AMD EPYC).", "a search for a fragment's poses among spectators with the learned potential PET-MAD (79 atoms): 901 s on 16 vCPUs (Intel Xeon).", "r²SCAN+rVV10 single point on a slab in our DFT code, with a search for lower electronic states, 3 runs (70 to 79 atoms): 134 to 298 s each on 16 vCPUs (AMD EPYC, Intel Xeon).", "optB88-vdW single point on a slab in our DFT code, with a search for lower electronic states, 3 runs (70 to 79 atoms): 44 to 99 s each on 16 vCPUs (AMD EPYC, Intel Xeon).", "RPBE single point on a slab in our DFT code, with a search for lower electronic states, 3 runs (70 to 79 atoms): 31 to 99 s each on 16 vCPUs (AMD EPYC, Intel Xeon).", "rev-vdW-DF2 force constants of an adsorbate by finite differences in our DFT code, 2 runs (79 atoms): 319 to 634 s each on 16 vCPUs (AMD EPYC).", "rev-vdW-DF2 relaxation with a molecule's height held in our DFT code, with the learned potential PET-MAD choosing the steps, 2 runs (79 atoms): 280 to 1,848 s each on 16 vCPUs (Intel Xeon)."]}